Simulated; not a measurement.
{"formula": "HfRhSi2", "space_group": "Pnma", "property": "Bader charges", "method": {"name": "r²SCAN, with Bader's analysis of the density", "program": "our DFT code", "known_error": "In our tests on over 100 crystals, our DFT code's and VASP's mean charges of an element differed by 0.01 e in the median, and by about 0.3 e at most, in perchlorates, where our DFT code's match a calculation with all the electrons."}, "notes": ["Sites are numbered by element in the order of the structure's list, and are given only where an element's atoms differ by 0.05 e or more.", "A Bader charge is not an oxidation state: in a salt it's usually smaller, and in an alloy it also counts how the atoms share the space.", "Our own script averages the atoms' charges, and gives any maximum of the density on a bond between two like atoms of a non-metal or metalloid to those atoms.", "Electrons between the atoms, as in an electride, count as an atom's unless the density has a maximum there.", "The values leave out spin–orbit coupling."], "values": {"mean_charges_e": {"Hf": 1.59, "Rh": -1.24, "Si": -0.18}, "charges_of_unlike_sites_e": {"Si1": -0.06, "Si2": -0.3}, "mean_basin_volumes_Å3": {"Hf": 13.3, "Rh": 17.9, "Si": 14.4}}, "structure": {"cell": {"a": 6.286, "b": 4.039, "c": 9.447}, "sites": [["Hf", "4c", 0.2434, 0.25, 0.1865], ["Rh", "4c", 0.085, 0.25, 0.9009], ["Si", "4c", 0.2295, 0.25, 0.4768], ["Si", "4c", 0.4554, 0.25, 0.8421]], "relaxed_in": "r²SCAN", "starting_structure": "a calculated one from the Alexandria database"}, "ground_state": {"method": "r²SCAN", "program": "our DFT code", "energy_above_hull_meV_per_atom": 59, "magnetic_order": "none"}, "run_times": {"this_property": ["Our DFT code, r²SCAN single point with Bader charges (16 atoms, 360 k-points): 21 s on 16 vCPUs (AMD EPYC)."]}}